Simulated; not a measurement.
{"formula": "La2YBi3", "space_group": "Immm", "property": "relaxed structure and formation energy", "method": {"name": "r²SCAN+rVV10", "program": "our DFT code"}, "notes": ["A learned potential took the relaxation's first steps, and DFT finished it. No distortion of lower symmetry was looked for, except any that an order of spins or orbitals brings, so the crystal may be unstable against one.", "The values with spin–orbit coupling rest on a further run, with no atom moved. All the others leave it out. In our tests on six compounds, our DFT code and VASP differed by 0.01 eV per atom on average in the coupling's effect on the formation energy.", "The hull is built from a list of measured and predicted phases of these elements, in the same method. Most of those were relaxed by a learned potential and then loosely by DFT, which in a few left the potential's cell as it was.", "In our tests the cohesive energies of 22 transition metals missed by 0.4 eV per atom on average, and a compound carries its elements' errors in proportion.", "Without spin–orbit coupling, which lowers free atoms of Tl, Pb, Bi and Po, the cohesive energy is too high.", "The states at the Fermi level are averaged over about 0.1 eV.", "A label such as Bi1 counts that element's sites, in the structure's order.", "The formation energy is relative to double hcp La, hcp Y (ferromagnetic in r²SCAN+rVV10, unlike the real metal; the moments lower that metal by about 40 meV per Y atom) and rhombohedral Bi."], "structure": {"cell": {"a": 4.609, "b": 6.534, "c": 13.803}, "sites": [["La", "4i", 0, 0, 0.3318], ["Y", "2a", 0, 0, 0], ["Bi", "2d", 0.5, 0, 0.5], ["Bi", "4j", 0.5, 0, 0.1598]], "relaxed_in": "r²SCAN+rVV10", "before_relaxation": {"source": "a calculated one from the Alexandria database", "space_group": "Immm", "cell": {"a": 4.639, "b": 6.565, "c": 13.864}, "sites": [["La", "4i", 0, 0, 0.3318], ["Y", "2a", 0, 0, 0], ["Bi", "2d", 0.5, 0, 0.5], ["Bi", "4j", 0.5, 0, 0.1601]]}}, "values": {"formation_energy_eV_per_atom": -1.236, "energy_above_hull_meV_per_atom": 14, "cohesive_energy_eV_per_atom": 4.64, "band_gap_eV": 0.0, "states_at_fermi_level_per_eV_per_atom": 0.1, "unenhanced_sommerfeld_coefficient_mJ_per_K2_per_mol_of_atoms": 0.23, "density_g_per_cm3": 7.94, "volume_Å3_per_atom": 34.64, "magnetic_order": "none", "formation_energy_with_spin_orbit_eV_per_atom": -1.226, "band_gap_with_spin_orbit_eV": 0.0, "states_at_fermi_level_with_spin_orbit_per_eV_per_atom": 0.16, "dimensions_of_bonding": 3, "is_polar": false, "nearest_neighbours_Å": {"Y–Bi": 3.19, "La–Bi": 3.27}, "neighbours": {"La": "6 Bi (4 at 3.27 and 2 at 3.31 Å) [octahedron]", "Y": "6 Bi (4 at 3.19 and 2 at 3.27 Å) [octahedron]", "Bi1": "2 Y at 3.27 Å and 4 La at 3.27 Å", "Bi2": "2 Y at 3.19 Å and 4 La (2 at 3.27 and 2 at 3.31 Å)"}, "lowest_mixture_of_other_formulas": [{"formula": "LaBi", "space_group": "Fm-3m", "share_of_atoms": 0.667, "formation_energy_eV_per_atom": -1.305, "structure_is_from": "the Materials Project"}, {"formula": "YBi", "space_group": "Fm-3m", "share_of_atoms": 0.333, "formation_energy_eV_per_atom": -1.141, "structure_is_from": "the Materials Project"}], "energy_above_that_mixture_meV_per_atom": 14}, "notes_on_the_results": {"notes": ["Another structure of this formula, one from OQMD in space group P-3m1, lies 9 meV per atom below the crystal. That structure has a formation energy of −1.245 eV per atom and 34.5 Å³ per atom, and is listed with 6 atoms in its primitive cell. On its own mesh of k-points, that structure's gap is zero in r²SCAN+rVV10.", "No lower state came from starting with parallel spins.", "It has no gap, as the valence and conduction bands overlap, by at least 0.41 eV.", "With spin–orbit coupling it has no gap, as the valence and conduction bands overlap by at least 0.82 eV. Without it there is none, as they overlap by at least 0.41 eV. The two overlaps come from different k-points, so a change in them needn't all be the coupling's."], "on_the_method": {"known_error": "On compounds with a large volume per atom in our tests, it missed measured formation enthalpies by 0.06 eV per atom and volumes by 1.7% on average. Its competing phases and elements may have used any of our builds. Put on one zero, their energies agreed within 0.13 meV per atom in nine of ten, but about one magnetic run in fifty ended in another state."}}, "run_times": {"relaxation_and_ground_state": ["The learned potential PET-MAD, first guess at the structure, which DFT may not use (6 atoms): 13 s on 4 vCPUs (Intel Xeon).", "Our DFT code, r²SCAN+rVV10 single point, 5 runs (6 atoms): from 13 s (160 k-points, light settings) to 20 s (160 k-points, spin-polarised, light settings) on 4 vCPUs (Intel Xeon), summing to 86 s.", "Our DFT code, r²SCAN+rVV10 relaxation (6 atoms, 200 k-points, 5 steps): 8 s on 16 vCPUs (Intel Xeon).", "Our DFT code, r²SCAN+rVV10 single point with band energies, 2 runs (6 atoms, 192 k-points): 16 s (bands at 175 k-points) and 18 s (bands at 596 k-points) on 16 vCPUs (Intel Xeon).", "Our DFT code, r²SCAN+rVV10 single point with band energies (6 atoms, 192 k-points, bands at 13 k-points): 15 s on 4 vCPUs (Intel Xeon).", "Our DFT code, r²SCAN+rVV10 single point with density of states (6 atoms, 135 k-points, 1,080-point k-mesh for the density of states): 10 s on 16 vCPUs (Intel Xeon).", "Our DFT code, r²SCAN+rVV10+SOC single point with density of states (6 atoms, 135 k-points, 1,080-point k-mesh for the density of states): 36 s on 16 vCPUs (Intel Xeon).", "Our DFT code, r²SCAN+rVV10+SOC single point with band energies (6 atoms, 135 k-points, bands at 10 k-points): 17 s on 16 vCPUs (Intel Xeon).", "Together these used 36 vCPU-minutes."]}}